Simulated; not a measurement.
{"formula": "Sr2Mn3Sb2O2", "space_group": "I4/mmm", "property": "surface energy and work function", "of": {"face": "(0 0 1)", "terminations": ["half a plane of Sr, with MnO2 at 1.61 Å beneath it as cut", "half a plane of Sr, with Sb at 1.70 Å beneath it as cut"]}, "method": {"name": "r²SCAN on a slab", "program": "dft", "known_error": "In our r²SCAN tests on four faces of Fe and Ni, work functions were 0.25 to 1.0 eV too low, and Fe's mean surface energy matched measurement; other magnets' are untested."}, "notes": ["The slab was started in the crystal's magnetic order, and no other was tried at the face.", "The surface stress is rough: in our test on one face of a metal, it went from 0.8 to 1.9 N/m with the mesh and the thickness.", "The moments are sizes, for each element's outermost atoms, however deep those lie. Each is within a sphere whose radius is about 0.4 of its atom's shortest bond, so a change in that bond at the face changes the value by that alone.", "The cut leaves half of one plane on each side, and a face that ends in a whole plane can have very different values.", "The cut breaks 11.2 Sr–O (2.65 to 2.66 Å), 11.2 Sr–Sb (3.44 Å) and 5.6 Mn–Sb (3.30 Å) bonds per nm², for the two new faces together.", "The slab's two sides differ, so its energy and stress are their means, and any pair of numbers is in the order of the terminations.", "The slab is bare and stoichiometric. A learned potential (PET-OMat) chose its cut and starting positions, from which r²SCAN relaxed it, with its middle held. A reconstruction may have been missed, and no other thickness was tried.", "The values leave out spin–orbit coupling.", "The remaining notes are on the crystal's structure and ground state.", "r²SCAN can give a metal moments that are too large, or that the real one lacks, and can choose the wrong order.", "r²SCAN's large moments on Mn made several metals' volumes over 5% too large in our tests."], "caution": "The crystal's structure or ground state is in some doubt; see the notes after the results.", "structure": {"cell": {"a": 4.228, "c": 20.055}, "sites": [["Sr", "4e", 0, 0, 0.4199], ["Mn", "2a", 0, 0, 0], ["Mn", "4d", 0, 0.5, 0.25], ["Sb", "4e", 0, 0, 0.1648], ["O", "4c", 0, 0.5, 0]], "relaxed_in": "r²SCAN", "starting_structure": "a calculated one from the Materials Project", "slab": {"atoms": 36, "thickness_A": 20.1, "surface_cell": {"a": 4.24, "b": 8.43, "gamma": 90.0}}}, "values": {"mean_surface_energy_J_per_m2": 0.91, "work_function_eV": [2.68, 1.78], "mean_tensile_surface_stress_averaged_over_directions_N_per_m": -0.1, "outer_atoms_move_out_from_slab_middle_A": [{"Sr": -0.17}, {"Sr": -0.6}], "moment_within_spheres_of_topmost_atoms_μB": [{"Mn": 3.89}, {"Mn": 4.04}], "their_moment_within_spheres_in_the_crystal_μB": [{"Mn": 3.97}, {"Mn": 4.02}]}, "ground_state": {"method": "r²SCAN", "program": "dft", "energy_above_hull_meV_per_atom": 0, "magnetic_order": "antiferromagnetic"}, "notes_on_the_results": {"notes": ["Another cut of this face gives 1.15 J/m², as the mean of its two sides.", "The remaining notes are on the crystal's structure and ground state.", "In its magnetic order, a distortion strains the crystal by up to 0.3% and shifts atoms by up to 0.01 Å, which is averaged out in the structure that is given."]}, "run_times": {"this_property": ["The learned potential PET-OMat, first guess at the structure, which DFT may not use (18 atoms): 11 s on 4 vCPUs (AMD EPYC).", "The learned potential PET-OMat, screening and relaxations of candidate slabs, 5 runs: from 12 s (at most 96 atoms) to 2.4 min (at most 96 atoms, 1 face) on 16 vCPUs (AMD EPYC), summing to 6.6 min.", "r²SCAN relaxation in a fixed cell, 2 runs (spin-polarised, cell with vacuum, 6 steps): 91 s (18 atoms, 81 k-points) and 3.0 min (36 atoms, 45 k-points) on 16 vCPUs (AMD EPYC).", "r²SCAN relaxation in a fixed cell, 2 runs (14 k-points, spin-polarised, cell with vacuum): 10 min (90 atoms, 6 steps) and 15 min (108 atoms, 8 steps) on 32 vCPUs (AMD EPYC).", "r²SCAN single point, 6 runs (spin-polarised): from 43 s (18 atoms, 676 k-points) to 4.8 min (18 atoms, 780 k-points) on 16 vCPUs (AMD EPYC), summing to 15 min.", "r²SCAN single point, 2 runs (spin-polarised, cell with vacuum): 8.9 min (90 atoms, 30 k-points) and 15 min (108 atoms, 20 k-points) on 32 vCPUs.", "Together these used 33 vCPU-hours.", "These runs were for 4 cuts of its faces together."]}}